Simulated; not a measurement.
{"formula": "C12H17N3O7", "space_group": "P-1", "property": "effective masses", "method": {"name": "r²SCAN+rVV10 without spin–orbit coupling or phonons, as the bare bands' conductivity masses, averaged over each edge's carriers at 300 K", "program": "The DFT code and BoltzTraP2 26.3.1"}, "notes": ["A carrier's mass is the harmonic mean over directions.", "The distance to the next band is the least at one k-point, among the states within 0.1 eV of the edge.", "A density-of-states mass gives the effective density of states at 300 K, and can lie under the conductivity mass where a band isn't parabolic.", "Values are capped at 50 mₑ. A heavier mass is only rough, and the interpolation's noise can make it far too light.", "Coordinates of k are in the reciprocal axes of the conventional cell.", "The remaining notes are on the crystal's structure and ground state.", "In a crystal of molecules, the gap in r²SCAN+rVV10 was typically 35 to 45% narrower than by G₀W₀ in our tests."], "values": {"electron_mass_mₑ": 5.0, "electron_masses_by_direction_mₑ": {"at 8° from [110]": 2.4, "at 5° from [1−10]": 5.5, "normal to the ab plane": "over 50"}, "electron_density_of_states_mass_mₑ": 5.7, "effective_density_of_conduction_states_at_300_K_per_cm3": 3.4e+20, "conduction_bottom_at": "zone-boundary point k = (0, 0, 0.5)", "distance_to_the_next_conduction_band_eV": 0.12, "hole_mass_mₑ": 43, "hole_masses_by_direction_mₑ": {"at 3° from c": 18, "at 23° from [1−10]": "over 50", "at 19° from the normal to the ac plane": "over 50"}, "hole_density_of_states_mass_mₑ": 14, "effective_density_of_valence_states_at_300_K_per_cm3": 1.3e+21, "valence_top_at": "zone-boundary point k = (0.5, −0.5, 0)", "distance_to_the_next_valence_band_eV": 0.21}, "structure": {"cell": {"a": 8.679, "b": 9.153, "c": 9.847, "alpha": 116.53, "beta": 102.61, "gamma": 91.26}, "sites": [["C", "2i", 0.017, 0.2691, 0.4828], ["C", "2i", 0.0502, 0.359, 0.6602], ["C", "2i", 0.1553, 0.9877, 0.7196], ["C", "2i", 0.2767, 0.1179, 0.7406], ["C", "2i", 0.3351, 0.5571, 0.3487], ["C", "2i", 0.3565, 0.2536, 0.898], ["C", "2i", 0.3641, 0.0778, 0.3374], ["C", "2i", 0.3984, 0.6969, 0.6394], ["C", "2i", 0.3987, 0.0696, 0.2039], ["C", "2i", 0.4293, 0.6856, 0.5017], ["C", "2i", 0.4499, 0.1993, 0.4861], ["C", "2i", 0.4814, 0.8185, 0.7853], ["H", "2i", -0.0022, 0.153, 0.1296], ["H", "2i", 0.0356, 0.6498, 0.5642], ["H", "2i", 0.0954, 0.1391, 0.008], ["H", "2i", 0.1294, 0.2446, 0.4491], ["H", "2i", 0.1064, 0.7107, 0.0136], ["H", "2i", 0.1301, 0.8917, 0.4877], ["H", "2i", 0.177, 0.5504, 0.8426], ["H", "2i", 0.174, 0.3683, 0.2485], ["H", "2i", 0.2175, 0.6181, 0.0892], ["H", "2i", 0.2723, -0.0102, 0.3285], ["H", "2i", 0.3073, 0.6081, 0.63], ["H", "2i", 0.315, 0.2446, 0.9905], ["H", "2i", 0.3342, 0.3733, 0.9038], ["H", "2i", 0.331, -0.0255, 0.0902], ["H", "2i", 0.4531, 0.8261, 0.8896], ["H", "2i", 0.4861, 0.2545, 0.923], ["H", "2i", 0.4836, 0.302, 0.7241], ["O", "2i", 0.0169, 0.6867, 0.2662], ["O", "2i", 0.0533, 0.218, 0.0935], ["O", "2i", 0.1203, 0.981, 0.8338], ["O", "2i", 0.1582, 0.4896, 0.7227], ["O", "2i", 0.2076, 0.6662, 0.0179], ["O", "2i", 0.2317, 0.4549, 0.3569], ["O", "2i", 0.3484, 0.5435, 0.2213], ["N", "2i", 0.0891, 0.8786, 0.5711], ["N", "2i", 0.3058, 0.1013, 0.6114], ["N", "2i", 0.4159, 0.2102, 0.6203]], "relaxed_in": "r²SCAN+rVV10", "starting_structure": "a measured one from the Crystallography Open Database"}, "ground_state": {"method": "r²SCAN+rVV10", "program": "dft", "energy_above_hull_meV_per_atom": 173, "magnetic_order": "none"}, "notes_on_the_results": {"notes": ["Electrons, whose edge lies at the zone-boundary point k = (0, 0, 0.5): 2.37 mₑ at 8° from [110], 5.50 at 5° from [1−10] and 960 normal to the ab plane, with a harmonic mean of 4.97. Their density-of-states mass, with all bands and valleys, is 5.67 mₑ. At the edge's own wavevector, the next band lies 0.27 eV higher. Among the states within 0.1 eV of the edge, that vertical distance falls to about 0.12 eV.", "Holes, whose edge lies at the zone-boundary point k = (0.5, −0.5, 0): 17.7 mₑ at 3° from c, 120 at 23° from [1−10] and 190 at 19° from the normal to the ac plane, with a harmonic mean of 42.8. Their density-of-states mass, with all bands and valleys, is 13.6 mₑ. At the edge's own wavevector, the next band lies 0.25 eV lower. Among the states within 0.1 eV of the edge, that vertical distance falls to about 0.21 eV.", "The remaining notes are on the crystal's structure and ground state.", "Its volume ends 6% smaller than in the measured structure from which it began. The calculation leaves out thermal and zero-point expansion."], "on_the_method": {"known_error": "We have no test on crystals of molecules or on bands as narrow as its electrons' and holes', whose masses depend strongly on the functional, and whose real carriers often hop as small polarons."}}, "run_times": {"this_property": ["r²SCAN+rVV10 single point with band energies, 4 runs (78 atoms, 18 k-points): from 24 s (bands at 50 k-points) to 2.3 min (bands at 320 k-points) on 16 vCPUs, summing to 6.2 min.", "BoltzTraP2, band interpolation and Boltzmann transport (78 atoms, 5 bands, 266 irreducible k-points): 2 s on 4 vCPUs (AMD EPYC).", "Together these used 1.7 vCPU-hours."]}}